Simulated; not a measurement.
{"property": "binding energies and charge levels of a defect pair", "host": "4H-SiC", "formula": "SiC", "space_group": "P6_3mc", "defect": "B on a site of Si next to Ga on a site of Si", "symbol": "B_Si–Ga_Si", "method": "The defects' values and the gaps are calculated by DFT, and not measured. The main ones are the hybrid HSE06's, with r²SCAN's beside them where those were obtained. The program is the DFT code, a plane-wave PAW code, at 420 eV, with one mean-value k-point in each supercell. In every functional the cell is held at r²SCAN's lattice, and the host's sites and the distances between them are r²SCAN's. At each charge r²SCAN relaxed many starts in the small cell (sites, bonds made or broken, spins and random moves), and the best of those in the main cell. HSE06 then relaxed the best few at the charges that might be stable, with further starts where a carrier might settle on one atom. In the main cell the lowest states' energies add r²SCAN's change from that k-point to a 2×2×2 mesh. Charged cells have Kumagai and Oba's correction (Phys. Rev. B 89, 195205), by our own code, with the static permittivity. Band edges are the perfect crystal's in the same functional, a hybrid's from a coarse mesh plus r²SCAN's change to a fine one, and they aren't shifted to the measured gap. As a check of the size, r²SCAN's lowest structures were relaxed again in the large cell. There is no spin–orbit coupling, dispersion term or vibrational energy. Each run's spin is collinear and fixed. Open shells with no net spin were tried only on dangling bonds in a covalent crystal, or where some moments had turned over by themselves. Holes on separate anions were mostly tried only with parallel spins, so their net spin is undecided.", "known_error": "Against 60 measured levels of pairs, most of them in Si and none a deep one in an oxide, this method's HSE06 missed by 0.09 eV on average and by at most 0.42, so close levels or spins may be in the wrong order, and 14 of the 60 came out metastable or at or beyond a band's edge. Against 18 measured binding energies HSE06 missed by 0.21 eV on average and by at most 0.74, nearly always binding too strongly. Other functionals' values weren't checked against measurements. Levels in wide-gap oxides and nitrides are probably less sure, since they move with the share of exact exchange. The large cell moved about 95% of r²SCAN's levels and bindings by 0.09 eV or less, though it tends to move a layered host's further. Searching 61 defects again, with three times the random moves, found a lower state in HSE06 for 5 of them, by 0.2 to 0.5 eV, and at 7 of 183 stable charges.", "definitions": "The two parts are nearest neighbours of their kinds of site, and an interstitial lies beside its partner or on an atom beside it. A binding energy is the separate parts' energy less the pair's, so it's positive where they attract. At a fixed charge the parts share it in the cheapest way that their counted states allow, which may leave a hole (h⁺) or an electron (e⁻) to the crystal. At a given Fermi level each has its own stable charge, and electrons come and go at that level. A neutral defect is the lowest of its neutral state and its charged ones with their carriers given to the crystal, at the band's edge or self-trapped. Each charge has the lowest sites, shape and spin that were found for it, so a level may join states on unlike sites. Levels are thermodynamic. Stable charges, structures and unlabelled values are HSE06's. A level at or just beyond an edge is of a localised state, and may lie inside the real gap, above all where HSE06's is too narrow. Another functional's values are for the same charges, from its own valence band, and may lie outside its own gap. They're left out where no such state was obtained in it, or its lowest isn't counted. A state isn't counted if a carrier has over 30% of its weight spread on the far half of the atoms, so shallow, hydrogen-like levels are missing, and such a donor or acceptor shows as charged across the gap. Nor is one in which the host breaks down at an extreme charge, by joining its anions with more holes than the parts bring or by further atoms leaving their sites, though most that have a milder charge's shape do count, as do most pairs with v_O at +2. Such states weren't searched in full. A state's energy is its cell's less the perfect cell's, with its electrons exchanged at the valence band's top and no reservoir for its atoms. Its nearest atoms are in Å from its middle. An atom's moment is the spin in its share of the cell, which can be a neighbour's dangling bond's. A small v is a vacancy.", "notes_with_values_in_HSE06_unless_they_name_another_method": [], "band_gap_eV": {"HSE06": 3.14, "r2SCAN": 2.6}, "binding_energies": {"at_fixed_charge": [{"reaction": "B_Si(0) + Ga_Si(0) → B_Si–Ga_Si(0)", "binding_eV": {"HSE06": 0.47}}, {"reaction": "B_Si(0) + Ga_Si(-1) → B_Si–Ga_Si(-1)", "binding_eV": {"HSE06": 0.24}}, {"reaction": "B_Si(-1) + Ga_Si(-1) → B_Si–Ga_Si(-2)", "binding_eV": {"HSE06": -0.45, "r2SCAN": -0.44, "r2SCAN_in_the_large_cell": -0.44}}], "by_fermi_level_in_HSE06": [{"fermi_level": "the valence band's top", "reaction": "B_Si(0) + Ga_Si(0) → B_Si–Ga_Si(0)", "binding_eV": {"HSE06": 0.47}}, {"fermi_level": "mid-gap", "reaction": "B_Si(-1) + Ga_Si(-1) → B_Si–Ga_Si(-2)", "binding_eV": {"HSE06": -0.45}}, {"fermi_level": "the conduction band's bottom", "reaction": "B_Si(-1) + Ga_Si(-1) → B_Si–Ga_Si(-2)", "binding_eV": {"HSE06": -0.45}}], "between_neutral_defects_in_HSE06": {"binding_eV": {"HSE06": 0.47}, "with_their_carriers_in_the_crystal": []}}, "stable_charges_in_HSE06": [0, -1, -2], "charge_transition_levels": [{"transition": "(0/-1)", "above_valence_band_eV": {"HSE06": 0.45, "r2SCAN": 0.23, "r2SCAN_in_the_large_cell": 0.19}, "below_conduction_band_in_HSE06_eV": 2.69}, {"transition": "(-1/-2)", "above_valence_band_eV": {"HSE06": 0.98, "r2SCAN": 0.73, "r2SCAN_in_the_large_cell": 0.7}, "below_conduction_band_in_HSE06_eV": 2.16}], "parts_alone": {"B_Si": {"stable_charges_in_HSE06": [0, -1], "charge_transition_levels": [{"transition": "(0/-1)", "above_valence_band_eV": {"HSE06": 0.29}, "below_conduction_band_in_HSE06_eV": 2.85}], "levels_at_or_just_beyond_an_edge_in_HSE06": [{"transition": "(+1/0)", "above_valence_band_eV": {"HSE06": -0.08}, "below_conduction_band_in_HSE06_eV": 3.22}]}, "Ga_Si": {"stable_charges_in_HSE06": [0, -1], "charge_transition_levels": [{"transition": "(0/-1)", "above_valence_band_eV": {"HSE06": 0.23, "r2SCAN": 0.11}, "below_conduction_band_in_HSE06_eV": 2.91}]}}, "states": [{"method": "HSE06", "charge": 2, "stable_for_fermi_levels_eV": null, "net_spin_μB": 0, "structure": "One B lies 0.36 Å from a 4-fold site of Si, with 3 C at 1.59 to 1.66 Å. One Ga lies on a 4-fold site of Si, with 4 C at 1.96 to 2.11 Å. Those two atoms are 2.94 Å apart.", "energy_eV": {"HSE06": -2660.515}, "of_which_Kumagai_Oba_correction_eV": 0.414}, {"method": "HSE06, with r²SCAN's change to the finer mesh in its energy", "charge": 1, "stable_for_fermi_levels_eV": null, "net_spin_μB": 1, "structure": "One Ga lies on a 4-fold site of Si, with 4 C at 1.95 to 2.15 Å. One B lies 0.31 Å from a 4-fold site of Si, with 3 C at 1.61 to 1.67 Å. Those two atoms are 2.83 Å apart. Its largest moments, in μB, are 0.20 on C and 0.11 on C.", "energy_eV": {"HSE06": -2661.019}, "of_which_Kumagai_Oba_correction_eV": 0.084}, {"method": "HSE06, with r²SCAN's change to the finer mesh in its energy", "charge": 0, "stable_for_fermi_levels_eV": [0.0, 0.45], "net_spin_μB": 0, "structure": "One Ga lies on a 4-fold site of Si, with 4 C at 1.96 to 2.28 Å. One B lies on a 4-fold site of Si, with 3 C at 1.61 to 1.69 Å. Those two atoms are 2.95 Å apart.", "energy_eV": {"HSE06": -2661.19}, "of_which_Kumagai_Oba_correction_eV": 0, "nearest_atoms": ["Ga 0.78 1.25 -0.03", "B -0.78 -1.25 0.03", "C 0.61 -0.92 -0.71", "C -2.18 -0.64 -0.65", "C -0.75 -1.44 1.70", "C 0.79 1.18 1.93", "C -0.83 2.10 -0.75", "C 2.42 2.10 -0.75", "C -0.70 -3.27 -0.73"], "next_state_found": {"method": "HSE06, with r²SCAN's change to the finer mesh in its energy", "higher_by_eV": {"HSE06": 0.06}, "net_spin_μB": 0, "structure": "One Ga lies on a 4-fold site of Si, with 4 C at 1.96 to 2.30 Å. One B lies on a 4-fold site of Si, with 3 C at 1.61 to 1.68 Å. Those two atoms are 2.97 Å apart."}}, {"method": "HSE06, with r²SCAN's change to the finer mesh in its energy", "charge": -1, "stable_for_fermi_levels_eV": [0.45, 0.98], "net_spin_μB": 1, "structure": "One Ga lies on a 4-fold site of Si, with 4 C at 1.98 to 2.15 Å. One B lies on a 4-fold site of Si, with 4 C at 1.68 to 1.82 Å. Those two atoms are 3.08 Å apart. Its largest moments, in μB, are 0.40 on C and 0.12 on C.", "energy_eV": {"HSE06": -2660.737}, "of_which_Kumagai_Oba_correction_eV": 0.203, "nearest_atoms": ["Ga 0.77 1.33 0.00", "B -0.77 -1.33 0.00", "C 0.65 -0.71 -0.66", "C -2.20 -0.53 -0.61", "C -0.75 -1.36 1.75", "C -0.75 -3.05 -0.62", "C -0.84 2.23 -0.70", "C 0.78 1.30 1.98", "C 2.41 2.22 -0.69"], "next_state_found": {"method": "HSE06, with r²SCAN's change to the finer mesh in its energy", "higher_by_eV": {"HSE06": 0.05}, "net_spin_μB": 1, "structure": "One B lies on a 4-fold site of Si, with 4 C at 1.67 to 1.82 Å. One Ga lies on a 4-fold site of Si, with 4 C at 1.97 to 2.15 Å. Those two atoms are 3.09 Å apart. Its largest moments, in μB, are 0.40 on C and 0.11 on C."}}, {"method": "HSE06, with r²SCAN's change to the finer mesh in its energy", "charge": -2, "stable_for_fermi_levels_eV": [0.98, 3.14], "net_spin_μB": 0, "structure": "One Ga lies on a 4-fold site of Si, with 4 C at 1.99 to 2.02 Å. One B lies on a 4-fold site of Si, with 4 C at 1.70 to 1.80 Å. Those two atoms are 3.04 Å apart.", "energy_eV": {"HSE06": -2659.753}, "of_which_Kumagai_Oba_correction_eV": 0.732, "nearest_atoms": ["Ga -1.52 0.01 0.01", "B 1.52 -0.01 -0.01", "C 0.17 -0.86 -0.61", "C 2.97 -0.82 -0.58", "C 1.50 1.68 -0.58", "C 1.50 0.01 1.79", "C -1.57 1.89 -0.66", "C -1.57 0.02 2.02", "C -3.19 -0.92 -0.65"], "next_state_found": {"method": "HSE06, with r²SCAN's change to the finer mesh in its energy", "higher_by_eV": {"HSE06": 0.03}, "net_spin_μB": 0, "structure": "One B lies on a 4-fold site of Si, with 4 C at 1.70 to 1.78 Å. One Ga lies on a 4-fold site of Si, with 4 C at 1.99 to 2.02 Å. Those two atoms are 3.05 Å apart."}}], "search": {"charges_tried": [-4, -3, -2, -1, 0, 1, 2, 3, 4], "r2SCAN_relaxations_in_the_small_cell": 510, "r2SCAN_relaxations_in_the_main_cell": 51, "HSE06_relaxations": 19}, "host_crystal": {"lattice": "relaxed in r²SCAN", "primitive_cell_Å": ["3.0775 0.0000 0.0000", "-1.5388 2.6652 0.0000", "0.0000 0.0000 10.0765"], "atoms_Å": ["Si 0.0000 0.0000 10.0762", "Si 0.0000 0.0000 5.0380", "Si 0.0000 1.7768 2.5194", "Si 1.5388 0.8884 7.5577", "C 0.0000 0.0000 1.8885", "C 0.0000 0.0000 6.9268", "C 0.0000 1.7768 4.4143", "C 1.5388 0.8884 9.4526"], "static_permittivity_in_r2SCAN_xx_yy_zz": [9.7, 9.7, 10.4], "supercells": {"small": {"atoms": 96, "nearest_image_Å": 10.7}, "main": {"atoms": 160, "nearest_image_Å": 12.3, "matrix": [[0, 4, 0], [2, -1, -1], [-5, -2, 0]], "k_point": [0.188, 0.145, 0.25]}, "large": {"atoms": 320, "nearest_image_Å": 15.9}}}, "run_times": ["search of many r²SCAN relaxations, four at a time, in the small cell, 13 runs (96 atoms): 585 to 1,343 s each on 16 vCPUs (AMD EPYC).", "r²SCAN relaxation, in the main cell, 52 runs: 26 to 128 s each on 8 vCPUs (AMD EPYC, Intel Xeon).", "HSE06 band edges, in the primitive cell (8 atoms): 8 s on 32 vCPUs (AMD EPYC).", "r²SCAN band edges, in the primitive cell, 2 runs (8 atoms): 6 to 10 s each on 32 vCPUs (AMD EPYC).", "HSE06 relaxation, in the main cell, 20 runs: 5 to 15 s each on one H100.", "r²SCAN single point, in the main cell on 2×2×2 k-points, 31 runs: 31 to 112 s each on 16 vCPUs (AMD EPYC, Intel Xeon).", "r²SCAN single point, in the main cell, 13 runs: 20 to 51 s each on 8 vCPUs (AMD EPYC, Intel Xeon).", "r²SCAN relaxation, in the large cell: 31 s on 32 vCPUs (AMD EPYC).", "r²SCAN relaxation, in the large cell, 3 runs: 4 to 8 s each on one H100."]}